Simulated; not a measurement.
{"formula": "Ag4AuBi", "space_group": "Pmma", "property": "optical response and colour of a metal", "method": {"name": "r²SCAN", "program": "dft", "known_error": "In our tests on 21 metals, its reflectance near 633 nm missed the measured one by 4 percentage points in the median, but by 19 to 28 in copper, TiN and AuAl₂, and in an earlier test by 38 in VN."}, "notes": ["The spectrum is that of independent particles, without local fields or spin–orbit coupling. The free electrons' damping isn't calculated, but taken as 0.1 eV. The transitions between bands are smeared by 0.1 eV, and their lifetimes, which would smooth peaks and dips, are left out.", "A reflectance is a flat surface's at normal incidence, and the colour is that of its mirror reflection in daylight. They and ε are means over polarisations. The film is free-standing and has that mean ε, and the sunlight is AM1.5G. The sphere is far smaller than the wavelength, and a value for a range is a mean over photon energy.", "r²SCAN puts the filled d bands of Ag too high, so any transitions from them begin too low, in a true metal by some tenths of an eV.", "The lowest plasmon is taken as the first energy at which ε₁ rises through zero with an ε₂ under 2, or under 5 if that zero is sharp."], "structure": {"cell": {"a": 7.915, "b": 4.259, "c": 7.235}, "sites": [["Ag", "2a", 0, 0, 0], ["Ag", "2f", 0.25, 0.5, 0.0186], ["Ag", "4j", 0.0218, 0.5, 0.7014], ["Au", "2e", 0.25, 0, 0.7323], ["Bi", "2e", 0.25, 0, 0.3386]], "relaxed_in": "r²SCAN", "starting_structure": "a calculated one from the Alexandria database"}, "values": {"unscreened_plasma_energy_of_free_electrons_eV": 5.19, "least_unscreened_plasma_energy_over_polarisations_eV": 4.61, "polarisation_of_plasmon_and_onset": "along b", "lowest_plasmon_eV": null, "interband_onset_eV": null, "reflectance_percent": {"450 nm": 69, "550 nm": 70, "633 nm": 71, "650 nm": 71}, "permittivity_at_633_nm": {"ε1": -15, "ε2": 21}, "interband_ε2": {"0.5 eV": 81, "0.75 eV": 62, "1 eV": 46, "1.25 eV": 41, "1.5 eV": 34, "2 eV": 20, "3 eV": 7.3, "5 eV": 4.0}, "plasmonic_quality_−ε1/ε2_at_633_nm": 0.74, "colour_CIELAB": {"L*": 87, "a*": 0, "b*": 1, "C*": 1}, "sunlight_absorbed_by_an_opaque_piece_percent": 27, "daylight_through_a_10_nm_film_percent": 22, "width_of_hyperbolic_range_eV": 0.0, "absorption_of_a_small_sphere_in_water_um2_per_um3": {"400 to 700 nm": 17, "700 to 1350 nm": 3.1}, "mean_interband_ε2_from_800_to_2500_nm": 50}, "ground_state": {"method": "r²SCAN", "program": "dft", "energy_above_hull_meV_per_atom": 99, "magnetic_order": "none"}, "notes_on_the_results": {"notes": ["The free electrons' plasma energy is 5.19 eV (5.0 along a, 5.9 along b and 4.6 along c). The plasmon is given for light polarised along b, where the crystal conducts best. That polarisation's ε₁ first rises through zero at 7.98 eV, but with an ε₂ of 2.0 that is too damped to count as a plasmon. With such a loss a zero counts only if its width is under a fifth of its energy, and this one's width is 3.74 eV. That polarisation has no plasmon up to 22 eV. By axis, the lowest plasmons are: 7.88 eV along a, none under 8 eV (a zero at 7.98 eV is too damped) along b and none under 8 eV (a zero at 1.03 eV is too damped) along c.", "For light polarised along b, the ε₂ of the transitions between bands is already over 1 at 0.3 eV, the lowest energy that is looked at, so no onset is given.", "At 633 nm, depending on the polarisation, it reflects 68% along a, 70% along b and 74% along c, a contrast of 6 points.", "The absorption of a small sphere of it in water has no strong, clear peak between 0.5 and 5 eV, but rises to 113 μm² per μm³ by 5 eV. The sphere's plasmon needs ε₁ near −3.5 and a small ε₂.", "From 1.03 eV to 1.33 eV, ε₁ is negative for one polarisation and positive for another, and that is the widest of several such stretches. But to count as hyperbolic it has to be larger in size than ε₂ in both, and no such range is 0.05 eV wide. Within that stretch it comes nearest at 1.20 eV, where ε is −19 + 49i along a, −38 + 30i along b and 4.5 + 49i along c."]}, "run_times": {"this_property": ["r²SCAN single point with independent-particle optics (12 atoms, 240 k-points, 60-point k-mesh for the optics, 183 bands, k·p interpolation between the k-points): 3.2 min on 4 vCPUs (Intel Xeon)."]}}